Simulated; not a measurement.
{"formula": "Y6AgAu5", "space_group": "Cmmm", "property": "relaxed structure and formation energy", "method": {"name": "r²SCAN", "program": "our DFT code", "known_error": "On alloys and other crystals with few anions or none in our tests, it missed measured formation enthalpies by 0.05 eV per atom and volumes by 1.5% on average. Its competing phases and elements may have used any of our builds. Put on one zero, their energies agreed within 0.13 meV per atom in nine of ten, but about one magnetic run in fifty ended in another state."}, "notes": ["A learned potential took the relaxation's first steps, and DFT finished it. No distortion of lower symmetry was looked for, except any that an order of spins or orbitals brings, so the crystal may be unstable against one.", "The values with spin–orbit coupling rest on a further run, with no atom moved. All the others leave it out. In our tests on six compounds, our DFT code and VASP differed by 0.01 eV per atom on average in the coupling's effect on the formation energy.", "The hull is built from a list of measured and predicted phases of these elements, in the same method. Most of those were relaxed by a learned potential and then loosely by DFT, which in a few left the potential's cell as it was.", "In our tests the cohesive energies of 22 transition metals missed by 0.4 eV per atom on average, and a compound carries its elements' errors in proportion.", "The states at the Fermi level are averaged over about 0.1 eV.", "A label such as Y1 counts that element's sites, in the structure's order.", "The formation energy is relative to hcp Y (ferromagnetic in r²SCAN, unlike the real metal; the moments lower that metal by about 40 meV per Y atom), fcc Ag and fcc Au.", "Our list of phases has no other structure of this formula, so none was compared."], "structure": {"cell": {"a": 5.065, "b": 15.259, "c": 7.185}, "sites": [["Y", "4k", 0, 0, 0.2547], ["Y", "8n", 0, 0.3318, 0.2501], ["Ag", "2b", 0.5, 0, 0], ["Au", "2c", 0.5, 0, 0.5], ["Au", "4i", 0, 0.1586, 0], ["Au", "4j", 0, 0.1685, 0.5]], "relaxed_in": "r²SCAN", "before_relaxation": {"source": "a calculated one from the Alexandria database", "space_group": "Cmmm", "cell": {"a": 5.121, "b": 15.403, "c": 7.173}, "sites": [["Y", "4k", 0, 0, 0.2539], ["Y", "8n", 0, 0.3318, 0.2502], ["Ag", "2b", 0.5, 0, 0], ["Au", "2c", 0.5, 0, 0.5], ["Au", "4i", 0, 0.16, 0], ["Au", "4j", 0, 0.1677, 0.5]]}}, "values": {"formation_energy_eV_per_atom": -0.824, "energy_above_hull_meV_per_atom": 28, "cohesive_energy_eV_per_atom": 4.55, "band_gap_eV": 0.0, "states_at_fermi_level_per_eV_per_atom": 0.56, "unenhanced_sommerfeld_coefficient_mJ_per_K2_per_mol_of_atoms": 1.33, "density_g_per_cm3": 9.72, "volume_Å3_per_atom": 23.14, "magnetic_order": "none", "formation_energy_with_spin_orbit_eV_per_atom": -0.851, "band_gap_with_spin_orbit_eV": 0.0, "states_at_fermi_level_with_spin_orbit_per_eV_per_atom": 0.53, "dimensions_of_bonding": 3, "is_polar": false, "nearest_neighbours_Å": {"Y–Au": 3.03, "Y–Ag": 3.12}, "neighbours": {"Y1": "6 Au (2 at 3.03, 2 at 3.09 and 2 at 3.12 Å), 2 Ag at 3.12 Å and 6 Y (1 at 3.52, 4 at 3.61 and 1 at 3.66 Å)", "Y2": "7 Au at 3.07 to 3.19 Å, 1 Ag at 3.13 Å and 6 Y (2 at 3.56, 2 at 3.59 and 2 at 3.61 Å)", "Ag": "8 Y (4 at 3.12 and 4 at 3.13 Å) and 6 Au (4 at 3.50 and 2 at 3.59 Å)", "Au1": "8 Y (4 at 3.09 and 4 at 3.13 Å), 2 Ag at 3.59 Å and 4 Au at 3.61 Å", "Au2": "8 Y (2 at 3.03, 4 at 3.11 and 2 at 3.19 Å), 2 Ag at 3.50 Å and 2 Au at 3.60 Å", "Au3": "8 Y (2 at 3.07, 4 at 3.10 and 2 at 3.12 Å) and 6 Au (2 at 3.55, 2 at 3.60 and 2 at 3.61 Å)"}, "lowest_mixture_of_other_formulas": [{"formula": "YAu", "space_group": "Cmcm", "share_of_atoms": 0.833, "formation_energy_eV_per_atom": -0.957, "structure_is_from": "the Materials Project"}, {"formula": "YAg", "space_group": "Pm-3m", "share_of_atoms": 0.167, "formation_energy_eV_per_atom": -0.323, "structure_is_from": "the Materials Project"}], "energy_above_that_mixture_meV_per_atom": 28}, "notes_on_the_results": {"notes": ["No lower state came from starting with parallel spins."]}, "run_times": {"relaxation_and_ground_state": ["The learned potential PET-MAD, first guess at the structure, which DFT may not use (12 atoms): 12 s on 4 vCPUs (AMD EPYC).", "Our DFT code, r²SCAN single point, 4 runs (12 atoms): from 13 s (144 k-points, light settings) to 28 s (144 k-points, spin-polarised, light settings) on 4 vCPUs (AMD EPYC), summing to 91 s.", "Our DFT code, r²SCAN single point (12 atoms, 320 k-points): 13 s on 16 vCPUs (AMD EPYC).", "Our DFT code, r²SCAN relaxation (12 atoms, 144 k-points, 5 steps): 15 s on 16 vCPUs (AMD EPYC).", "Our DFT code, r²SCAN single point with band energies (12 atoms, 160 k-points, bands at 152 k-points): 19 s on 16 vCPUs (AMD EPYC).", "Our DFT code, r²SCAN single point with density of states (12 atoms, 72 k-points, 576-point k-mesh for the density of states): 15 s on 16 vCPUs (AMD EPYC).", "Our DFT code, r²SCAN+SOC single point with density of states (12 atoms, 72 k-points, 576-point k-mesh for the density of states): 43 s on 16 vCPUs (AMD EPYC).", "Together these used 35 vCPU-minutes."]}}